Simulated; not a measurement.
{"formula": "Nb8PdSi2Sb4", "space_group": "I-42m", "property": "optical response and colour of a metal", "method": {"name": "r²SCAN", "program": "dft", "known_error": "In our tests on 21 metals, its reflectance near 633 nm missed the measured one by 4 percentage points in the median, but by 19 to 28 in copper, TiN and AuAl₂, and in an earlier test by 38 in VN."}, "notes": ["The spectrum is that of independent particles, without local fields or spin–orbit coupling. The free electrons' damping isn't calculated, but taken as 0.1 eV. The transitions between bands are smeared by 0.1 eV, and their lifetimes, which would smooth peaks and dips, are left out.", "A reflectance is a flat surface's at normal incidence, and the colour is that of its mirror reflection in daylight. They and ε are means over polarisations. The film is free-standing and has that mean ε, and the sunlight is AM1.5G. The sphere is far smaller than the wavelength, and a value for a range is a mean over photon energy.", "The lowest plasmon is taken as the first energy at which ε₁ rises through zero with an ε₂ under 2, or under 5 if that zero is sharp. The strongest peak of energy loss can lie far higher. Over 8 eV ε₁ often grazes zero, so the plasmon can be many eV wide, and another zero could have counted. Its energy hasn't been tested against measurement."], "values": {"unscreened_plasma_energy_of_free_electrons_eV": 3.05, "least_unscreened_plasma_energy_over_polarisations_eV": 2.94, "polarisation_of_plasmon_and_onset": "none, as they are those of the mean ε", "lowest_plasmon_eV": 19.48, "interband_onset_eV": null, "reflectance_percent": {"450 nm": 49, "550 nm": 53, "633 nm": 54, "650 nm": 54}, "permittivity_at_633_nm": {"ε1": 4.1, "ε2": 24}, "interband_ε2": {"0.5 eV": 45, "0.75 eV": 27, "1 eV": 29, "1.25 eV": 29, "1.5 eV": 28, "2 eV": 23, "3 eV": 16, "5 eV": 12}, "colour_CIELAB": {"L*": 78, "a*": 0, "b*": 4, "C*": 4}, "sunlight_absorbed_by_an_opaque_piece_percent": 45, "daylight_through_a_10_nm_film_percent": 21, "width_of_hyperbolic_range_eV": 0.0, "absorption_of_a_small_sphere_in_water_um2_per_um3": {"400 to 700 nm": 13, "700 to 1350 nm": 4.4}, "mean_interband_ε2_from_800_to_2500_nm": 29}, "structure": {"cell": {"a": 10.513, "c": 4.976}, "sites": [["Nb", "16j", 0.0807, 0.2944, 0.245], ["Pd", "2a", 0, 0, 0], ["Si", "4c", 0, 0.5, 0], ["Sb", "8i", 0.1518, 0.1518, 0.7258]], "relaxed_in": "r²SCAN", "starting_structure": "a calculated one from the Materials Project"}, "ground_state": {"method": "r²SCAN", "program": "dft", "energy_above_hull_meV_per_atom": 0, "magnetic_order": "none"}, "notes_on_the_results": {"notes": ["The free electrons' plasma energy is 3.05 eV (3.1 across c and 2.9 along c). The mean ε₁ first rises through zero at 0.71 eV, but with an ε₂ of 29 that is too damped to count as a plasmon. The lowest zero that is sharp, or has little loss, is the plasmon at 19.48 eV.", "The mean ε₂ of the transitions between bands is already over 1 at 0.3 eV, the lowest energy that is looked at, so no onset is given. A clear window, in which it stays under 1 just above the plasmon, is looked for only where the plasmon lies under 5 eV.", "At 633 nm, depending on the polarisation, it reflects 55% across c and 50% along c, a contrast of 5 points.", "The absorption of a small sphere of it in water has no strong, clear peak between 0.5 and 5 eV, but rises to 42 μm² per μm³ by 5 eV. The sphere's plasmon needs ε₁ near −3.5 and a small ε₂.", "From 3.20 eV to 3.52 eV, ε₁ is negative for one polarisation and positive for another, and that is the widest of several such stretches. But to count as hyperbolic it has to be larger in size than ε₂ in both, and no such range is 0.05 eV wide. Within that stretch it comes nearest at 3.40 eV, where ε is −0.24 + 13i across c and 1.6 + 14i along c."]}, "run_times": {"this_property": ["r²SCAN single point with independent-particle optics (15 atoms, 192 k-points, 223 bands, k·p interpolation between the k-points): 3.4 min on 4 vCPUs (AMD EPYC)."]}}